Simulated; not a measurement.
{"formula": "SrPt8P2", "space_group": "C2/m", "property": "relaxed structure and formation energy", "method": {"name": "r²SCAN", "program": "our DFT code", "known_error": "On alloys and other crystals with few anions or none in our tests, it missed measured formation enthalpies by 0.05 eV per atom and volumes by 1.5% on average. Its competing phases and elements may have used any of our builds. Put on one zero, their energies agreed within 0.13 meV per atom in nine of ten, but about one magnetic run in fifty ended in another state."}, "notes": ["A learned potential took the relaxation's first steps, and DFT finished it. No distortion of lower symmetry was looked for, except any that an order of spins or orbitals brings, so the crystal may be unstable against one.", "The values with spin–orbit coupling rest on a further run, with no atom moved. All the others leave it out. In our tests on six compounds, our DFT code and VASP differed by 0.01 eV per atom on average in the coupling's effect on the formation energy.", "The hull is built from a list of measured and predicted phases of these elements, in the same method. Most of those were relaxed by a learned potential and then loosely by DFT, which in a few left the potential's cell as it was.", "In our tests the cohesive energies of 22 transition metals missed by 0.4 eV per atom on average, and a compound carries its elements' errors in proportion.", "The states at the Fermi level are averaged over about 0.1 eV.", "A label such as Pt1 counts that element's sites, in the structure's order.", "The formation energy is relative to fcc Sr (ferromagnetic in r²SCAN, unlike the real metal; the moments lower that metal by about 8 meV per Sr atom), fcc Pt and black P (measured enthalpies usually start from red P or else from white P, which lies higher).", "Our list of phases has no other structure of this formula, so none was compared."], "structure": {"cell": {"a": 11.962, "b": 4.071, "c": 9.328, "beta": 127.29}, "sites": [["Sr", "2a", 0, 0, 0], ["Pt", "4i", 0.0279, 0, 0.3735], ["Pt", "4i", 0.2636, 0, 0.9098], ["Pt", "4i", 0.3226, 0, 0.6526], ["Pt", "4i", 0.3332, 0, 0.3478], ["P", "4i", 0.44, 0, 0.2091]], "relaxed_in": "r²SCAN", "before_relaxation": {"source": "a guess, made by putting other elements into another crystal's structure, and relaxing or resizing it with learned potentials", "space_group": "C2/m", "cell": {"a": 11.984, "b": 4.073, "c": 9.323, "beta": 127.18}, "sites": [["Sr", "2a", 0, 0, 0], ["Pt", "4i", 0.0261, 0, 0.3714], ["Pt", "4i", 0.2645, 0, 0.9113], ["Pt", "4i", 0.3207, 0, 0.6513], ["Pt", "4i", 0.3345, 0, 0.3475], ["P", "4i", 0.4421, 0, 0.2106]]}}, "values": {"formation_energy_eV_per_atom": -0.617, "energy_above_hull_meV_per_atom": 0, "cohesive_energy_eV_per_atom": 5.53, "band_gap_eV": 0.0, "states_at_fermi_level_per_eV_per_atom": 0.43, "unenhanced_sommerfeld_coefficient_mJ_per_K2_per_mol_of_atoms": 1.01, "density_g_per_cm3": 15.72, "volume_Å3_per_atom": 16.43, "magnetic_order": "none", "formation_energy_with_spin_orbit_eV_per_atom": -0.579, "band_gap_with_spin_orbit_eV": 0.0, "states_at_fermi_level_with_spin_orbit_per_eV_per_atom": 0.44, "dimensions_of_bonding": 3, "is_polar": false, "nearest_neighbours_Å": {"Pt–P": 2.26, "Sr–Pt": 3.16}, "neighbours": {"Sr": "12 Pt (4 at 3.16, 2 at 3.28 and 6 at 3.29 Å) and 4 P at 3.19 Å", "Pt1": "2 P at 2.38 Å (118° apart), 9 Pt at 2.82 to 2.99 Å and 1 Sr at 3.29 Å", "Pt2": "3 P (1 at 2.26 and 2 at 2.83 Å), 6 Pt at 2.78 to 2.88 Å and 2 Sr at 3.16 Å", "Pt3": "1 P at 2.30 Å, 9 Pt at 2.76 to 3.05 Å and 2 Sr at 3.29 Å", "Pt4": "1 P at 2.30 Å, 10 Pt at 2.76 to 3.20 Å and 1 Sr at 3.28 Å", "P": "7 Pt (5 at 2.26 to 2.38 and 2 at 2.83 Å) and 2 Sr at 3.19 Å"}, "lowest_mixture_of_other_formulas": [{"formula": "SrPt6P2", "space_group": "Pa-3", "share_of_atoms": 0.818, "formation_energy_eV_per_atom": -0.749, "structure_is_from": "the Materials Project"}, {"formula": "Pt", "share_of_atoms": 0.182}], "energy_above_that_mixture_meV_per_atom": -5}, "notes_on_the_results": {"notes": ["Through its 4 P, Sr shares edges with 2 Sr and 4 Pt, and corners with 20 Pt. Through its 2 P, Pt1 shares edges with 1 Sr and 1 Pt, and corners with 2 Sr and 10 Pt (Pt–P–Pt 74 to 144°). Through its 3 P, Pt2 shares edges with 1 Sr and 3 Pt, and corners with 4 Sr and 12 Pt (Pt–P–Pt 65 to 144°). Through their 1 P, Pt3 and Pt4 each share corners with 2 Sr and 6 Pt (Pt–P–Pt 65 to 134°).", "The relaxed crystal is itself among the listed phases, one built by analogy with a form of DyPt₈P₂.", "No lower state came from starting with parallel spins."]}, "run_times": {"relaxation_and_ground_state": ["The learned potential PET-MAD, first guess at the structure, which DFT may not use (11 atoms): 11 s on 4 vCPUs (AMD EPYC).", "Our DFT code, r²SCAN single point, 2 runs (11 atoms): 11 s (180 k-points, light settings) and 13 s (48 k-points, spin-polarised) on 4 vCPUs (AMD EPYC).", "Our DFT code, r²SCAN single point, 3 runs (11 atoms): from 7 s (180 k-points, spin-polarised, light settings) to 11 s (525 k-points) on 16 vCPUs (AMD EPYC), summing to 27 s.", "Our DFT code, r²SCAN relaxation (11 atoms, 200 k-points, 6 steps): 15 s on 16 vCPUs (AMD EPYC).", "Our DFT code, r²SCAN single point with band energies (11 atoms, 240 k-points, bands at 347 k-points): 16 s on 16 vCPUs (AMD EPYC).", "Our DFT code, r²SCAN single point with density of states (11 atoms, 108 k-points, 864-point k-mesh for the density of states): 10 s on 16 vCPUs (AMD EPYC).", "Our DFT code, r²SCAN+SOC single point with density of states (11 atoms, 108 k-points, 864-point k-mesh for the density of states): 52 s on 16 vCPUs (AMD EPYC).", "Together these used 34 vCPU-minutes."]}}